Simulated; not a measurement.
{"formula": "BaIn2P2", "space_group": "R-3m", "property": "band gap", "method": {"name": "HSE06, without phonons or spin–orbit coupling, but for the values that name the coupling", "program": "dft", "known_error": "In our tests on 27 semiconductors to which it gave under 1 eV, HSE06 missed the measured gap by 0.2 eV on average."}, "notes": ["Coordinates of k are in the reciprocal axes of the conventional cell."], "structure": {"cell": {"a": 4.183, "c": 27.466}, "sites": [["Ba", "3a", 0, 0, 0], ["In", "6c", 0, 0, 0.4495], ["P", "6c", 0, 0, 0.2567]], "relaxed_in": "r²SCAN+rVV10", "starting_structure": "a calculated one from the Alexandria database"}, "values": {"band_gap_eV": 0.7, "gap_type": "direct", "valence_top_at": "zone-boundary point k = (0, 0, 1.5)", "conduction_bottom_at": "zone-boundary point k = (0, 0, 1.5)", "least_direct_gap_eV": 0.7, "band_gap_with_spin_orbit_eV": 0.7}, "ground_state": {"method": "r²SCAN+rVV10", "program": "dft", "energy_above_hull_meV_per_atom": 7, "band_gap_eV": 0.47, "magnetic_order": "none"}, "notes_on_the_results": {"notes": ["Spin–orbit coupling doesn't change the gap in r²SCAN on this structure, and so is taken not to change HSE06's.", "The remaining notes are on the crystal's structure and ground state.", "The crystal lies 7 meV per atom above another structure of this formula, a measured one (COD 2017325) in space group P2_1/m."]}, "run_times": {"this_property": ["HSE06 single point with band energies (5 atoms, 121 k-points, bands at 3 k-points): 15 s on 16 vCPUs (Intel Xeon).", "r²SCAN single point, 2 runs (5 atoms): 3 s (100 k-points) and 7 s (338 k-points) on 4 vCPUs (AMD EPYC).", "r²SCAN single point with band energies, 2 runs (5 atoms, 200 k-points): 5 s (bands at 3 k-points) and 9 s (bands at 104 k-points) on 4 vCPUs (AMD EPYC).", "r²SCAN+SOC single point with band energies (5 atoms, 121 k-points, with a search for the band edges over many further k-points): 8 s on 16 vCPUs (Intel Xeon).", "Together these used 7.7 vCPU-minutes.", "Of these, the runs added for a study of the band edges with spin–orbit coupling (methods run: r²SCAN, r²SCAN+SOC) used 3.7 vCPU-minutes.", "A calculation may also rest on runs that weren't added for it."]}}